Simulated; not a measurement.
{"formula": "CuZrTiO5", "space_group": "P2_12_12_1", "property": "relaxed structure and formation energy", "method": {"name": "r²SCAN", "program": "dft", "known_error": "On oxides and halides in our tests, it missed measured formation enthalpies by 0.07 eV per atom and volumes by 1% on average. Its competing phases and elements may have used any of our builds. Put on one zero, their energies agreed within 0.13 meV per atom in nine of ten, but about one magnetic run in fifty ended in another state."}, "notes": ["A learned potential took the relaxation's first steps, and DFT finished it. No distortion of lower symmetry was looked for, except any that an order of spins or orbitals brings, so the crystal may be unstable against one.", "The hull is built from a list of measured and predicted phases of these elements, in the same method. Most of those were relaxed by a learned potential and then loosely by DFT, which in a few left the potential's cell as it was.", "In our tests the cohesive energies of 22 transition metals missed by 0.4 eV per atom on average, and a compound carries its elements' errors in proportion.", "A label such as O1 counts that element's sites, in the structure's order.", "The formation energy is relative to fcc Cu, ω-Zr (lower in r²SCAN than its usual form), ω-Ti (lower in r²SCAN than its usual form) and O₂ molecules.", "Our list of phases has no other structure of this formula, so none was compared.", "r²SCAN can choose the wrong magnetic order, or give one to a crystal that really has none."], "caution": "Some of these results are doubtful; see the notes after them.", "structure": {"cell": {"a": 3.591, "b": 6.725, "c": 14.679}, "sites": [["Cu", "4a", 0.0011, 0.0911, 0.2544], ["Zr", "4a", 0.0859, 0.1691, 0.9037], ["Ti", "4a", 0.1048, 0.6509, 0.9249], ["O", "4a", 0.0803, 0.3363, 0.1899], ["O", "4a", 0.0904, 0.3835, 0.016], ["O", "4a", 0.1047, 0.8488, 0.0376], ["O", "4a", 0.1152, 0.447, 0.8401], ["O", "4a", 0.1188, 0.8714, 0.851]], "relaxed_in": "r²SCAN", "before_relaxation": {"source": "a measured one from the Crystallography Open Database", "space_group": "P2_12_12_1", "cell": {"a": 3.587, "b": 6.697, "c": 14.668}, "sites": [["Cu", "4a", 0.0004, 0.0995, 0.2541], ["Zr", "4a", 0.0758, 0.1589, 0.904], ["Ti", "4a", 0.0886, 0.6421, 0.926], ["O", "4a", 0.0693, 0.3451, 0.1888], ["O", "4a", 0.0777, 0.384, 0.016], ["O", "4a", 0.0872, 0.8541, 0.0357], ["O", "4a", 0.0972, 0.4405, 0.8405], ["O", "4a", 0.1004, 0.8629, 0.8506]]}}, "values": {"formation_energy_eV_per_atom": -2.815, "energy_above_hull_meV_per_atom": 28, "cohesive_energy_eV_per_atom": 6.37, "band_gap_eV": 1.53, "gap_is_direct": false, "least_direct_gap_eV": 1.62, "density_g_per_cm3": 5.3, "volume_Å3_per_atom": 11.08, "magnetic_order": "antiferromagnetic", "kind_of_order_is_decided_in_this_method": true, "net_moment_μB_per_formula_unit": 0.0, "dimensions_of_bonding": 3, "is_polar": false, "nearest_neighbours_Å": {"Ti–O": 1.84, "Cu–O": 1.92, "Zr–O": 2.09}, "neighbours": {"Cu": "6 O (4 at 1.92 to 1.98 and 2 at 2.62 to 2.65 Å)", "Zr": "7 O at 2.09 to 2.28 Å [1 more O at 2.92 Å]", "Ti": "6 O (4 at 1.84 to 1.88 and 2 at 2.12 to 2.24 Å) [TiO₆ octahedron, uneven bonds, angles 77 to 103°]", "O1": "2 Cu at 1.92 Å (122° apart) and 2 Zr at 2.24 and 2.28 Å", "O2": "3 Zr (1 at 2.16 and 2 at 2.19 Å) and 1 Ti at 2.24 Å", "O3": "3 Ti (2 at 1.88 and 1 at 2.12 Å, the nearest two 146° apart)", "O4 and O5": "1 Ti at 1.84 to 1.85 Å, 2 Cu (1 at 1.98 and 1 at 2.62 to 2.65 Å) and 1 Zr at 2.09 to 2.15 Å"}, "shortest_distances_of_other_pairs_Å": {"Ti–Ti": 3.14, "Cu–Zr": 3.17, "Zr–Ti": 3.26, "Cu–Ti": 3.36, "Cu–Cu": 3.37, "Zr–Zr": 3.52}, "lowest_mixture_of_other_formulas": [{"formula": "TiO2", "space_group": "I4_1/amd", "share_of_atoms": 0.375, "formation_energy_eV_per_atom": -3.326, "structure_is_from": "the Materials Project"}, {"formula": "ZrO2", "space_group": "P2_1/c", "share_of_atoms": 0.375, "formation_energy_eV_per_atom": -3.742, "structure_is_from": "the Materials Project"}, {"formula": "CuO", "space_group": "C2/c", "share_of_atoms": 0.25, "formation_energy_eV_per_atom": -0.771, "structure_is_from": "the Materials Project"}], "energy_above_that_mixture_meV_per_atom": 28}, "measured": ["Measured at 295 K: a = 3.587 Å, b = 6.697 Å and c = 14.668 Å (Troitzsch et al., Journal of Solid State Chemistry, 2010; COD 1563702). The relaxed volume is 0.6% larger. In the measured cell, the relaxed fractional coordinates put every atom within 0.09 Å of its measured place.", "Measured: volume 11.01 Å³/atom (295 K, diffraction)."], "notes_on_the_results": {"notes": ["Through its 6 O, Cu shares edges with 2 Cu and 4 Zr, and corners with 2 Cu (Cu–O–Cu 122°) and 4 Ti. Through its 7 O, Zr shares edges with 4 Cu, 4 Zr and 1 Ti, and corners with 3 Ti. Through its 6 O, Ti shares edges with 1 Zr and 2 Ti, and corners with 4 Cu, 3 Zr and 2 Ti (Ti–O–Ti 146°).", "The TiO₂ in the mixture lies 14 meV per atom below its usual form, which is in space group P4_2/mnm (COD 9001681).", "The relaxed crystal is itself among the listed phases, one from the Materials Project, and the Materials Project or the COD lists a sample in its space group.", "The band gap is indirect, from Γ to the zone-boundary point k = (0, 0.5, 0). The least direct gap lies at Γ. Here k is in the reciprocal axes of the conventional cell.", "Without a U, the gap in r²SCAN of a compound with moments on an open d shell can be several times too narrow."]}, "run_times": {"relaxation_and_ground_state": ["The learned potential PET-MAD, first guess at the structure, which DFT may not use (32 atoms): 27 s on 4 vCPUs (AMD EPYC).", "r²SCAN single point, 2 runs (32 atoms): 32 s (48 k-points, light settings) and 61 s (30 k-points, spin-polarised) on 4 vCPUs (AMD EPYC).", "r²SCAN single point, 22 runs (spin-polarised): from 18 s (32 atoms, 48 k-points, light settings) to 83 s (64 atoms, 36 k-points, light settings) on 16 vCPUs, summing to 16 min.", "r²SCAN relaxation, 2 runs (32 atoms, spin-polarised): 45 s (30 k-points, 6 steps) and 56 s (48 k-points, 7 steps) on 16 vCPUs (AMD EPYC).", "r²SCAN single point with band energies, 2 runs (32 atoms, 112 k-points, spin-polarised): 61 s (bands at 19 k-points) and 89 s (bands at 73 k-points) on 16 vCPUs (AMD EPYC).", "Together these used 5.5 vCPU-hours."]}}